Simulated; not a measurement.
{"formula": "TcF6", "space_group": "Pnma", "property": "Bader charges", "method": {"name": "r²SCAN+rVV10, with Bader's analysis of the density", "program": "our DFT code", "known_error": "In our tests on over 100 crystals, our DFT code's and VASP's mean charges of an element differed by 0.01 e in the median, and by about 0.3 e at most, in perchlorates, where our DFT code's match a calculation with all the electrons."}, "notes": ["A Bader charge is not an oxidation state: in a salt it's usually smaller, and in an alloy it also counts how the atoms share the space.", "Our own script averages the atoms' charges, and gives any maximum of the density on a bond between two like atoms of a non-metal or metalloid to those atoms.", "The remaining notes are on the crystal's structure and ground state.", "Without a U, the gap in r²SCAN+rVV10 of a compound with moments on an open d shell can be several times too narrow.", "r²SCAN+rVV10 can choose the wrong magnetic order, or give one to a crystal that really has none."], "caution": "The crystal's structure or ground state is in some doubt; see the notes after the results.", "values": {"mean_charges_e": {"Tc": 2.96, "F": -0.49}, "mean_basin_volumes_Å3": {"Tc": 8.3, "F": 13.9}}, "structure": {"cell": {"a": 9.094, "b": 8.395, "c": 4.807}, "sites": [["Tc", "4c", 0.1273, 0.25, 0.0829], ["F", "4c", 0.007, 0.25, 0.7759], ["F", "4c", 0.2478, 0.25, 0.3902], ["F", "8d", 0.015, 0.0945, 0.2391], ["F", "8d", 0.2399, 0.0945, 0.9286]], "relaxed_in": "r²SCAN+rVV10", "starting_structure": "a calculated one from the Materials Cloud three-dimensional crystals database, as copied in the data set Massive Atomic Diversity"}, "ground_state": {"method": "r²SCAN+rVV10", "program": "our DFT code", "energy_above_hull_meV_per_atom": 0, "magnetic_order": "ferromagnetic", "kind_of_order_is_decided_in_this_method": false}, "notes_on_the_results": {"notes": ["The remaining notes are on the crystal's structure and ground state.", "The magnetic order is undecided, since the lowest states are too close to rank with confidence.", "The gap depends on the order: in r²SCAN+rVV10 and on the same k-points, another state, with opposed spins and no net moment, has a gap that is 0.05 eV wider."]}, "run_times": {"this_property": ["Our DFT code, r²SCAN+rVV10 single point with Bader charges (28 atoms, 120 k-points, spin-polarised): 42 s on 16 vCPUs (Intel Xeon)."]}}